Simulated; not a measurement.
{"property": "capture of carriers at a defect's level", "host": "4H-SiC", "formula": "SiC", "space_group": "P6_3mc", "defect": "Mg on a site of Si next to Si on a site of C", "symbol": "Mg_Si–Si_C", "level": "(0/-1)", "lies_on": "the quasi-cubic site of C and the quasi-cubic site of Si", "series": ["Capture at the levels of Mg_Si–Si_C in 4H-SiC", "Capture at the (0/-1) level of Mg_Si in 4H-SiC, alone and with a neighbouring defect", "Capture at the (0/-1) level of Si_C in 4H-SiC, alone and with a neighbouring defect"], "method": "Every value is calculated by DFT, and not measured, in our plane-wave PAW DFT code. Each is under its method's name: the screened hybrid HSE06; DD-r²SCAN, which is r²SCAN with a share of 1/ε∞ = 0.151 of unscreened exact exchange; the middle-range hybrid HISS; or plain r²SCAN, whose gap is too narrow. The cell has 160 sites, on r²SCAN's lattice, with a shifted 2×2×2 k-mesh and smooth cutoffs centred on 390 eV (HSE06, DD-r²SCAN, HISS and r²SCAN). Each charge's start came from a search of many sites, shapes and spins in r²SCAN and HSE06, on an earlier build. HSE06 relaxed those starts. To find two states that a downhill path joins, one charge's structure is then given the other charge and relaxed. Each method relaxed both states at those spins, and followed each along the line through the minima, with closed shells kept unpolarised. Lower electronic states were searched for at both minima's structures, and not at the other points. The points take a looser SCF tolerance than the default, which moved a test's energy by under 0.2 meV. Where the carrier leaves its orbital on the defect, the difference of the two curves is extended as a straight line. Levels have Kumagai and Oba's correction (Phys. Rev. B 89, 195205), and count from that method's own band edges. The ions beyond the cell are added, as a second vibration that a point charge displaces, to the relaxation energies, Huang–Rhys factors, light, barriers and cross-sections. Cross-sections follow Alkauskas, Yan and Van de Walle (Phys. Rev. B 90, 075202), on each method's anharmonic curves. All take HSE06's electron–phonon coupling with the bands within 26 meV of the edge, uncorrected for the cell's charge, and a point charge's Sommerfeld factor at HSE06's harmonic mean mass. That analysis is by our own code. There is no spin–orbit coupling, dispersion term, vibrational entropy or narrowing of the gap by vibrations.", "lab_check": {"result": "This kind missed most of the marks that were set before it was compared with measurements. Only its levels passed. The figures are HSE06's, mostly for Si, Ge and GaN, and no gate oxide or silicon nitride was checked.", "levels": "Passed in HSE06 and DD-r²SCAN, and missed in the other two. 55 of 57 were found, and missed by 0.13 eV on average (10% of the gap), and by up to 0.67. DD-r²SCAN's missed by 0.13, HISS's by 0.18 and r²SCAN's by 0.28. Differences within a host missed by 0.14 eV, which is 90% of their mean size, though those over 0.2 eV had the right sign in 93% of pairs. The only three in oxides (Ga₂O₃ and ZnO) were all about 0.4 eV too shallow (34 to 71% of their depth). HSE06's gaps of GaN and AlN are 8% too narrow, and the other hybrids' 5 to 16% too wide. Oxides' gaps may be further off.", "relaxation_energies": "Missed. 20 were too large by 0.17 eV on average (53% of the measured mean), as an offset and not a factor, and the other hybrids' were larger still. In GaN about 0.07 eV of that comes from how the measured ones are defined. Changes within a host were good to 28%, and those over 0.1 eV had the right sign in 96% of pairs. Ten phonon energies were 37% too low, largely as they leave out the ions beyond the cell.", "light": "Missed. All 16 energies were too low, by 0.45 eV on average (17%; DD-r²SCAN's missed by 12% and HISS's by 11%) and by up to 1.3 in ZnO, though changes over 0.2 eV within a host all had the right sign. Ten widths in GaN were within 11% on average, but their order was unreliable.", "cross_sections": "Missed badly. 30 of 44 got a value. The 16 that release under three times their relaxation energy were off by a median factor of 10, and by up to 10⁵. The other 14 were off by a median factor of about 6,000, and by up to 10¹⁰ or more, nearly all too low, as were all 7 at attractive centres.", "barriers": "Missed. The cross-sections' own had a value for only 11, which missed by 0.02 eV on average, or as much as their size. Of the 16 classical barriers on the curves, 8 were under 0.1 eV, and the rest were 0.12 to 2.3 eV. So a high barrier or a small cross-section here doesn't show that the real capture is slow."}, "known_error": "A random sample, of 69 levels of 25 defects, was repeated in HSE06 in a cell about twice as large, at one k-point. In gaps over 2 eV the levels moved by 0.3% of the gap on average, the relaxation energies by 1.5% of their mean and the barriers by 5% of theirs. In narrower gaps those were 1.3%, 7% and 27%, the last mostly in a few cases. Cross-sections typically moved under twofold, but at worst by over 10⁵ (in Ge). By the later, fuller set of those repeats, about one in nine distances between the minima, and one in seven Huang–Rhys factors, moved by 10% or more. Searching 26 crossings in all coordinates changed their barriers by about 20% of their mean, and lowered 5 by over 0.1 eV. In a small cell, VASP's HSE06 repeated 172 sums of the two relaxation energies to 0.3% of their mean in the wider gaps, and to 0.5% in the narrower. In one more it ended in another electronic state, and was 55% higher. A barrier that rests on an extended curve is rough. Searching 61 defects again, with three times the random moves, found a lower state at 7 of their 183 stable charges (4%).", "definitions": "Q is the mass-weighted distance along the straight line from the higher charge's minimum (x = 0) to the lower's (x = 1). A charge's relaxation energy is its energy at the other's structure above its own minimum. Its phonon energy is from the cell's curvature along Q about that minimum, and its Huang–Rhys factor counts the phonons in its relaxation. A barrier on the curves is the least classical energy at which the two states meet, with the carrier at its band's edge. Tunnelling or a crossing off the line can make a real activation energy far lower, and a repulsive centre's field adds to it. Marcus's is (released − λ)²/4λ, for the mean relaxation energy λ, where the two are within twofold. A capture is inverted if it releases more than the final charge's relaxation energy. Light's energies are vertical ones, between the level and that band's edge. They're given where they lie in the gap and both charges keep the carrier on the defect, and don't show that it glows. A width is at half height, for a Gaussian. It takes one vibration along the line for all those in the cell, and so is narrower than they would give wherever soft and stiff ones both take part. A cross-section is for direct capture by many phonons alone, into one final structure, and is the coefficient over √(3kT/m), with the density-of-states mass. It leaves out capture through excited or hydrogen-like states, other vibrations, Auger capture and light, so a real one can be far larger. The carrier is taken to be in its band, though many oxides trap holes by themselves. A host's atom between the sites, with an empty site beside it, has sometimes just swung aside by about 1 Å, with its bonds whole. A small v is a vacancy.", "band_gap_eV": {"HSE06": 3.14, "DD-r²SCAN": 3.5, "HISS": 3.68, "r²SCAN": 2.61}, "level_above_valence_band_eV": {"HSE06": 1.47, "DD-r²SCAN": 1.54, "HISS": 1.63, "r²SCAN": 1.13}, "distance_between_the_minima_u½Å": {"HSE06": 1.18, "DD-r²SCAN": 1.18, "HISS": 1.2, "r²SCAN": 1.08}, "longest_move_of_an_atom_Å": {"HSE06": 0.15, "DD-r²SCAN": 0.15, "HISS": 0.16, "r²SCAN": 0.14}, "part_of_each_relaxation_energy_from_ions_beyond_the_cell_eV": 0.09, "states": [{"charge": 0, "net_spin_μB": 0, "structure_in_HSE06": "One Mg lies 0.82 Å from a 4-fold site of Si, with 4 C at 2.01 to 2.25 Å and 4 Si at 2.45 to 2.54 Å. One Si lies on a 4-fold site of C, with 3 Si at 2.20 Å and 1 Mg at 2.45 Å. Those two atoms are 2.45 Å apart.", "relaxation_energy_eV": {"HSE06": 0.34, "DD-r²SCAN": 0.34, "HISS": 0.38, "r²SCAN": 0.3}, "phonon_energy_meV": {"HSE06": 40, "DD-r²SCAN": 40, "HISS": 42, "r²SCAN": 40}, "Huang_Rhys_factor": {"HSE06": 7.1, "DD-r²SCAN": 7.1, "HISS": 7.7, "r²SCAN": 6.1}}, {"charge": -1, "net_spin_μB": 1, "structure_in_HSE06": "One Mg lies 0.67 Å from a 4-fold site of Si, with 4 C at 2.03 to 2.42 Å and 4 Si at 2.40 to 2.64 Å. One Si lies on a 4-fold site of C, with 3 Si at 2.17 Å and 1 Mg at 2.40 Å. Those two atoms are 2.40 Å apart.", "relaxation_energy_eV": {"HSE06": 0.38, "DD-r²SCAN": 0.38, "HISS": 0.42, "r²SCAN": 0.33}, "phonon_energy_meV": {"HSE06": 42, "DD-r²SCAN": 42, "HISS": 44, "r²SCAN": 42}, "Huang_Rhys_factor": {"HSE06": 7.6, "DD-r²SCAN": 7.6, "HISS": 8.2, "r²SCAN": 6.5}}], "electron_capture": {"reaction": "Mg_Si–Si_C(0) + e⁻ → Mg_Si–Si_C(-1)", "centre": "neutral", "energy_released_eV": {"HSE06": 1.67, "DD-r²SCAN": 1.96, "HISS": 2.06, "r²SCAN": 1.48}, "Marcus's_barrier_eV": {"HSE06": 1.19, "DD-r²SCAN": 1.79, "HISS": 1.71, "r²SCAN": 1.07}, "emitted_light_eV": {"HSE06": 1.29, "DD-r²SCAN": 1.59, "HISS": 1.64, "r²SCAN": 1.15}, "its_width_at_0_K_eV": {"HSE06": 0.36, "DD-r²SCAN": 0.36, "HISS": 0.38, "r²SCAN": 0.34}, "absorbed_light_that_frees_the_carrier_eV": {"HSE06": 2.01, "DD-r²SCAN": 2.31, "HISS": 2.44, "r²SCAN": 1.78}, "doubts_on_the_cross_section": "In HSE06 the capture releases over three times its relaxation energy, where one vibration gives far too little, and other routes usually take over.", "direct_multiphonon_cross_section_at_300_K_cm²": {"HSE06": 1.7e-22, "DD-r²SCAN": "under 1e-24", "HISS": "under 1e-24", "r²SCAN": 1.2e-21}, "in_HSE06": {"coupling_eV_per_u½Å": 0.013, "coupling_taken_at": "Mg_Si–Si_C(-1)", "Sommerfeld_factor_at_300_K": 1.0, "coefficient_at_300_K_cm³_per_s": 3.4e-15, "cross_section_cm²": {"150 K": 6.5e-23, "450 K": 6.6e-22}, "its_activation_energy_near_300_K_eV": 0.07}}, "hole_capture": {"reaction": "Mg_Si–Si_C(-1) + h⁺ → Mg_Si–Si_C(0)", "centre": "attractive", "energy_released_eV": {"HSE06": 1.47, "DD-r²SCAN": 1.54, "HISS": 1.63, "r²SCAN": 1.13}, "Marcus's_barrier_eV": {"HSE06": 0.86, "DD-r²SCAN": 0.96, "HISS": 0.94, "r²SCAN": 0.52}, "emitted_light_eV": {"HSE06": 1.13, "DD-r²SCAN": 1.19, "HISS": 1.24, "r²SCAN": 0.83}, "its_width_at_0_K_eV": {"HSE06": 0.33, "DD-r²SCAN": 0.33, "HISS": 0.35, "r²SCAN": 0.32}, "absorbed_light_that_frees_the_carrier_eV": {"HSE06": 1.85, "DD-r²SCAN": 1.91, "HISS": 2.04, "r²SCAN": 1.46}, "doubts_on_the_cross_section": "In HSE06 the capture releases over three times its relaxation energy, where one vibration gives far too little, and other routes usually take over. An attractive centre often captures much faster through its hydrogen-like states.", "direct_multiphonon_cross_section_at_300_K_cm²": {"HSE06": 3.7e-21, "DD-r²SCAN": 1e-21, "HISS": 7.8e-22, "r²SCAN": 5.1e-19}, "its_range_among_the_hybrids_in_decades": 0.7, "in_HSE06": {"coupling_eV_per_u½Å": 0.0062, "coupling_taken_at": "Mg_Si–Si_C(0)", "Sommerfeld_factor_at_300_K": 13.0, "coefficient_at_300_K_cm³_per_s": 3.4e-14, "cross_section_cm²": {"150 K": 3.4e-21, "450 K": 6.8e-21}, "its_activation_energy_near_300_K_eV": 0.02}}, "agreement_between_methods": {"the_level_lies": {"in the gap's lower half": "HSE06, DD-r²SCAN, HISS and r²SCAN"}, "the_lower_barrier_on_the_curves_is": {"the electron's": "HSE06", "the hole's": "DD-r²SCAN, HISS and r²SCAN"}, "the_electron's_capture_is": {"inverted": "HSE06, DD-r²SCAN, HISS and r²SCAN"}, "the_hole's_capture_is": {"inverted": "HSE06, DD-r²SCAN, HISS and r²SCAN"}, "range_of_λ_among_the_hybrids_as_percent_of_its_mean": 11}, "atoms_in_HSE06": {"orbital_that_takes_the_carrier": "By Löwdin's projections at x = 0.5 and one k-point, which can make like atoms differ, it has 48% on Si1 (mostly p), 8% on C2 (mostly p), 8% on C3 (mostly p) and 7% on C1 (mostly p), and 4% on the half of the atoms that is furthest from the defect.", "bonds_and_near_distances_that_change_most_Å_from_0_to_-1": ["C4–Mg1 2.247 → 2.416", "Si5–Mg1 2.533 → 2.633", "Si6–Mg1 2.539 → 2.635", "Si7–Mg1 2.539 → 2.635", "Si7–C3 1.893 → 1.837", "Si6–C2 1.891 → 1.837"], "columns": "atom | place at x = 0, in Å from the defect's middle | move to x = 1, in Å | moments at x = 0 and 1, in μB", "nearest_atoms": ["Mg1 | 0.01 0.01 -1.23 | -0.01 -0.01 0.15 | 0.00 0.08", "Si1 | -0.01 -0.01 1.23 | 0.01 0.01 0.10 | 0.00 0.38", "C1 | 1.75 1.01 -1.06 | 0.01 0.01 -0.05 | 0.00 0.05", "C2 | -1.74 0.99 -1.04 | -0.03 0.01 -0.07 | 0.00 0.06", "C3 | -0.01 -2.00 -1.04 | 0.00 -0.03 -0.07 | 0.00 0.06", "Si2 | -1.76 -1.01 2.12 | 0.01 0.01 0.03 | 0.00 0.03", "Si3 | 1.74 -1.00 2.12 | -0.01 0.00 0.04 | 0.00 0.04", "Si4 | 0.00 2.01 2.11 | 0.00 -0.01 0.04 | 0.00 0.04", "C4 | 0.00 0.00 -3.47 | 0.00 0.00 -0.02 | 0.00 0.00", "Si5 | 1.63 0.94 -2.94 | -0.02 -0.01 0.00 | 0.00 0.01", "Si6 | -1.63 0.93 -2.93 | 0.01 -0.01 -0.01 | 0.00 0.01", "Si7 | 0.00 -1.87 -2.93 | 0.00 0.01 -0.01 | 0.00 0.01"]}, "curves_in_HSE06": {"columns": "x | Q in u½Å | the cell's energy in eV above its own minimum, of Mg_Si–Si_C(0) | of Mg_Si–Si_C(-1). Brackets mark a point that the curve leaves out, as one charge's electrons are changing their state there or before it, and a dash one that wasn't obtained.", "points": ["-2.81 | -3.31 | 2.644 | (4.439)", "-2.15 | -2.53 | 1.434 | 2.951", "-1.47 | -1.73 | 0.624 | 1.773", "-0.74 | -0.87 | 0.148 | 0.868", "0.00 | 0.00 | 0.000 | 0.288", "0.25 | 0.29 | 0.016 | 0.162", "0.50 | 0.59 | 0.064 | 0.072", "0.75 | 0.88 | 0.144 | 0.018", "1.00 | 1.18 | 0.254 | 0.000", "2.41 | 2.84 | 1.474 | 0.609", "3.12 | 3.68 | 2.499 | 1.409", "3.86 | 4.54 | 3.868 | 2.607"]}, "host_crystal": {"primitive_cell_Å": ["3.0779 0.0000 0.0000", "-1.5390 2.6655 0.0000", "0.0000 0.0000 10.0772"], "supercell_matrix": [[0, 4, 0], [2, -1, -1], [-5, -2, 0]], "nearest_image_Å": 12.3, "means_over_directions_in_r²SCAN": {"optical_permittivity": 6.64, "static_permittivity": 10.0, "mean_longitudinal_optical_phonon_meV": 121}, "masses_of_one_band_and_valley_in_HSE06": {"electron": {"density_of_states": 0.35, "harmonic_mean": 0.34}, "hole": {"density_of_states": 1.6, "harmonic_mean": 0.68}}}, "run_times": ["HSE06 relaxation and search for lower electronic states in our DFT code, 3 runs (160 atoms): 21 to 23 s each on one H100.", "HSE06 in our DFT code: both charges' relaxations, the points of both curves, and the searches for lower electronic states (160 atoms): 160 s on one H100.", "HSE06 relaxation of the perfect supercell, and band edges in the primitive cell, in our DFT code (160 atoms): 12 s on one H200.", "HSE06 electron–phonon couplings with the band edges in our DFT code (160 atoms): 107 s on one H100.", "DD-r²SCAN in our DFT code: both charges' relaxations, the points of both curves, and the searches for lower electronic states (160 atoms): 199 s on one H100.", "DD-r²SCAN relaxation of the perfect supercell, and band edges in the primitive cell, in our DFT code (160 atoms): 15 s on one H100.", "HISS in our DFT code: both charges' relaxations, the points of both curves, and the searches for lower electronic states (160 atoms): 201 s on one H100.", "HISS relaxation of the perfect supercell, and band edges in the primitive cell, in our DFT code (160 atoms): 33 s on one H200.", "r²SCAN in our DFT code: both charges' relaxations, the points of both curves, and the searches for lower electronic states (160 atoms): 1,023 s on 32 vCPUs (AMD EPYC 9755).", "r²SCAN relaxation of the perfect supercell, and band edges in the primitive cell, in our DFT code (160 atoms): 17 s on 32 vCPUs (AMD EPYC)."]}